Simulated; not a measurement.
{"material": "amorphous Si₆₈H₂₄C₈ at 2.357 g/cm³", "family": "covalent amorphous films", "design": {"base": "Si", "second": "H", "second_percent": 24, "third": "C", "third_percent": 8, "fourth": null, "fourth_percent": 0, "packing": 105}, "nominal_atomic_percent": {"C": 8.0, "H": 24.0, "Si": 68.0}, "method": "One cell of this glass, which learned potentials quenched from the melt and DFT then relaxed. One cell's values scatter about the glass's. Springs hindered gas molecules from forming while it was hot, and where there is Si they also hinder any O from bonding to C or H. The density is an input. So fast a quench leaves far more dangling bonds than a real film has, and the composition may really crystallise or unmix. VASP then calculated the cells in r²SCAN+rVV10 at one k-point, without spin. A cell counts as relaxed if no force is over 0.15 eV/Å. A learned potential proposes how the ions follow a strain or a field, and directions in which it slides are pinned. That can leave one cell's modulus a fifth too high. The moduli are Voigt's averages, an upper bound. Neighbours are counted within 0.4 Å of the sum of their covalent radii but not across four-membered rings, and their means are over the atoms other than hydrogen. The mean bond length averages each kind of bond's median, and leaves out bonds to hydrogen. The formation energy is from the elements' crystals and molecules, whose runs had their own cutoff and k-meshes, with no correction. The electrons' responses are plain r²SCAN's. The spectrum is of independent electrons on a finer mesh, with the empty bands raised by HSE06's shift. The index is at 633 nm, from ε∞ in a finite field, with that spectrum's dispersion. A defect's absorption can pull a cell's index below √ε∞.", "check_against_measurements": {"summary": "Against measurements on deposited films, at their measured densities, this method's mean error, and its root-mean-square error in a change, were: Young's modulus 15% high and 31% (9 cases, and 4 with no value); index 31% high and 76% (10 cases, and 7 with no value); dielectric constant κ 4% low and 23% (13 cases, and 1 with no value). Over amorphous materials of all sorts, they were 1% high and 2% for 50 bond lengths, and 1% high and 13% for 53 coordination numbers. The index did no better than predicting no change. No formation energy or thermal conductivity was compared.", "properties": {"Young's modulus": {"bar": "missed, with an error in a change of 31%, against a bar of 22% and 143% for predicting no change", "least_change_taken_as_resolved": "37%"}, "dielectric constant κ": {"bar": "missed, with an error in a change of 23%, against a bar of 15% and 40% for predicting no change", "least_change_taken_as_resolved": "27%"}, "mean bond length": {"bar": "missed, with an error in a change of 2.7% among films, against a bar of 2% and 22% for predicting no change", "least_change_taken_as_resolved": "4%"}, "mean coordination number": {"bar": "missed, with an error in a change of 13% (15% among films), against a bar of 10% and 69% for predicting no change", "least_change_taken_as_resolved": "17%"}}, "failed": {"refractive index": "an error in a change of 76%, against a bar of 3.5% and 18% for predicting no change"}}, "caution": "Some of these results are doubtful; see the notes after them.", "atoms_in_the_cell": {"C": 10, "H": 28, "Si": 81}, "density_g_per_cm3": 2.357, "youngs_modulus_gpa": 113.755, "mean_coordination": 4.022, "mean_bond_length_angstrom": 2.263, "formation_energy_ev_per_atom": 0.215, "pressure_gpa": 7.117, "bulk_modulus_gpa": 84.966, "shear_modulus_gpa": 44.545, "hse06_gap_between_levels_at_gamma_ev": 0.778, "failures": ["It gave no response to a field. Its ε∞ was very uneven or far too large, as a level in the gap can make it, and is left out."], "structure_from_the_learned_potential": {"cubic_cell_side_angstrom": 11.952, "positions_angstrom": {"C": [[2.725, 10.054, 10.751], [2.131, 8.673, 10.985], [1.436, 5.011, 9.069], [1.577, 10.92, 10.184], [0.869, 11.826, 11.169], [11.755, 7.587, 8.831], [1.927, 11.596, 8.881], [3.63, 0.389, 6.343], [0.683, 0.193, 8.22], [1.589, 1.146, 11.482]], "H": [[11.262, 10.183, 6.154], [1.686, 0.754, 4.792], [3.769, 6.717, 9.89], [2.374, 5.551, 9.161], [0.123, 2.844, 7.666], [2.687, 2.461, 8.349], [0.815, 10.184, 9.891], [2.531, 0.941, 0.051], [2.796, 1.001, 6.664], [11.858, 11.378, 8.193], [0.712, 11.283, 0.147], [3.504, 0.149, 5.291], [2.361, 10.837, 8.232], [5.63, 7.401, 9.607], [1.562, 8.384, 10.086], [0.277, 1.056, 8.751], [1.49, 4.085, 9.635], [3.1, 8.597, 8.495], [1.287, 4.765, 8.016], [0.109, 11.878, 1.871], [11.824, 0.098, 10.779], [5.102, 0.405, 9.433], [3.612, 11.416, 6.902], [0.876, 0.494, 7.191], [2.692, 0.411, 9.01], [3.494, 9.989, 9.97], [1.876, 1.65, 10.551], [0.838, 9.464, 7.214]], "Si": [[5.927, 9.971, 7.868], [9.111, 8.0, 0.566], [8.849, 0.08, 7.456], [4.413, 9.78, 3.825], [10.569, 11.841, 1.933], [6.27, 4.449, 10.922], [9.977, 1.999, 2.731], [10.629, 3.161, 11.438], [6.795, 4.907, 8.749], [3.177, 3.707, 4.586], [2.788, 9.275, 5.397], [10.414, 8.481, 9.597], [3.371, 7.279, 11.208], [0.52, 8.019, 7.276], [8.798, 7.27, 5.983], [8.042, 1.744, 8.852], [10.648, 9.514, 11.645], [5.356, 1.507, 0.2], [11.197, 8.073, 3.398], [2.652, 7.008, 2.644], [7.047, 5.076, 3.5], [11.825, 4.819, 3.34], [10.715, 6.317, 1.976], [3.856, 10.356, 0.314], [4.006, 8.849, 7.348], [1.247, 8.825, 2.598], [10.179, 1.011, 5.819], [5.66, 1.631, 8.79], [4.414, 6.735, 6.46], [0.225, 2.624, 2.766], [2.186, 7.08, 5.949], [8.767, 3.883, 8.255], [4.863, 4.747, 7.559], [6.503, 10.434, 4.527], [8.496, 5.707, 1.832], [6.47, 6.107, 0.54], [7.487, 11.034, 1.247], [2.207, 5.952, 0.684], [1.404, 2.217, 4.729], [7.448, 8.311, 4.444], [0.004, 6.027, 9.656], [0.748, 8.673, 0.335], [6.928, 0.303, 3.161], [0.067, 6.47, 0.06], [10.061, 4.789, 9.915], [7.039, 7.116, 9.208], [2.624, 3.765, 0.693], [7.273, 2.775, 0.234], [3.889, 3.146, 8.901], [4.241, 3.298, 11.128], [7.014, 10.275, 9.887], [5.239, 1.246, 6.575], [4.76, 7.809, 2.74], [11.189, 11.044, 4.943], [5.171, 3.366, 5.753], [8.737, 4.918, 6.195], [11.683, 2.818, 6.238], [11.07, 7.261, 5.6], [9.947, 10.034, 3.276], [9.013, 1.549, 10.947], [8.459, 1.632, 4.368], [5.855, 11.334, 11.59], [9.426, 11.464, 11.947], [5.815, 4.251, 1.787], [6.799, 11.559, 6.459], [4.797, 1.102, 2.422], [9.038, 10.065, 8.654], [3.902, 3.215, 2.505], [5.773, 6.742, 4.482], [7.115, 8.481, 11.363], [5.082, 8.236, 0.496], [1.488, 10.689, 4.002], [10.902, 4.873, 5.441], [7.708, 8.535, 7.553], [9.175, 3.558, 1.241], [1.879, 5.598, 4.256], [0.731, 2.527, 0.465], [7.359, 3.514, 5.056], [3.279, 11.283, 2.454], [8.992, 6.791, 10.519], [8.035, 9.055, 2.355]]}}, "structure_relaxed_by_dft": {"cubic_cell_side_angstrom": 11.952, "positions_angstrom": {"C": [[2.684, 10.095, 10.734], [2.086, 8.709, 10.963], [1.438, 4.976, 9.066], [1.558, 10.943, 10.119], [0.835, 11.846, 11.098], [11.809, 7.61, 8.829], [1.967, 11.63, 8.838], [3.678, 0.39, 6.267], [0.745, 0.257, 8.162], [1.587, 1.136, 11.457]], "H": [[11.206, 10.168, 6.268], [1.616, 0.746, 4.915], [3.76, 6.732, 9.881], [2.396, 5.478, 9.207], [0.099, 2.885, 7.708], [2.696, 2.47, 8.262], [0.802, 10.212, 9.792], [2.538, 0.89, 0.002], [2.859, 0.981, 6.669], [11.909, 11.446, 8.106], [0.642, 11.281, 0.06], [3.543, 0.279, 5.19], [2.413, 10.871, 8.188], [5.59, 7.39, 9.538], [1.505, 8.414, 10.068], [0.339, 1.111, 8.712], [1.433, 4.03, 9.616], [3.154, 8.565, 8.528], [1.313, 4.757, 8.0], [0.108, 11.823, 1.839], [11.8, 0.157, 10.69], [5.118, 0.377, 9.433], [3.654, 11.352, 6.718], [0.956, 0.585, 7.142], [2.742, 0.433, 9.011], [3.496, 10.031, 9.991], [1.868, 1.688, 10.546], [0.924, 9.449, 7.16]], "Si": [[5.927, 9.981, 7.925], [9.074, 8.034, 0.561], [8.871, 0.091, 7.537], [4.423, 9.774, 3.851], [10.566, 11.776, 1.929], [6.205, 4.394, 10.931], [9.96, 1.941, 2.711], [10.692, 3.147, 11.409], [6.828, 4.901, 8.79], [3.193, 3.668, 4.603], [2.793, 9.242, 5.4], [10.45, 8.49, 9.598], [3.34, 7.316, 11.184], [0.566, 8.008, 7.265], [8.801, 7.33, 6.003], [8.007, 1.772, 8.91], [10.63, 9.529, 11.647], [5.331, 1.483, 0.201], [11.171, 8.009, 3.378], [2.658, 6.995, 2.651], [7.147, 5.118, 3.461], [11.854, 4.764, 3.342], [10.748, 6.231, 1.964], [3.716, 10.43, 0.367], [4.031, 8.843, 7.36], [1.222, 8.786, 2.601], [10.178, 1.02, 5.869], [5.642, 1.612, 8.778], [4.454, 6.723, 6.46], [0.211, 2.557, 2.787], [2.205, 7.036, 5.957], [8.793, 3.886, 8.254], [4.921, 4.734, 7.559], [6.513, 10.434, 4.574], [8.502, 5.72, 1.696], [6.394, 6.103, 0.507], [7.463, 11.046, 1.327], [2.209, 5.977, 0.673], [1.386, 2.2, 4.762], [7.433, 8.304, 4.43], [0.019, 6.027, 9.636], [0.718, 8.704, 0.328], [6.932, 0.339, 3.224], [0.067, 6.493, 0.042], [10.083, 4.782, 9.92], [7.036, 7.122, 9.22], [2.602, 3.787, 0.695], [7.209, 2.798, 0.318], [3.882, 3.144, 8.864], [4.172, 3.243, 11.102], [6.994, 10.201, 9.981], [5.299, 1.218, 6.554], [4.77, 7.821, 2.699], [11.151, 11.004, 5.036], [5.216, 3.354, 5.746], [8.731, 4.955, 6.204], [11.677, 2.86, 6.272], [11.089, 7.258, 5.604], [9.962, 9.999, 3.325], [9.006, 1.582, 11.018], [8.491, 1.655, 4.4], [5.804, 11.287, 11.679], [9.368, 11.452, 0.002], [5.808, 4.293, 1.832], [6.854, 11.529, 6.51], [4.794, 1.103, 2.453], [9.028, 10.08, 8.742], [3.897, 3.221, 2.506], [5.768, 6.723, 4.436], [6.998, 8.34, 11.413], [4.939, 8.4, 0.493], [1.431, 10.622, 4.047], [10.894, 4.88, 5.425], [7.717, 8.561, 7.603], [9.205, 3.509, 1.19], [1.907, 5.562, 4.257], [0.745, 2.485, 0.507], [7.394, 3.56, 5.027], [3.226, 11.307, 2.54], [9.038, 6.801, 10.537], [8.043, 9.06, 2.366]]}}, "notes_on_the_results": {"known_limit": "A later test found that the cells of amorphous Si₆₈H₂₄C₈ at 2.357 g/cm³ (a packing of 105) have partly unmixed. On average, Si is 95% of the atoms in a cell's richer half and 49% in the other, where a random mix would give about 75% and 61%. The means over the cells may therefore depend on their size, and needn't be a uniform film's. "}, "run_times": ["melt and quenches on learned NEPs in LAMMPS, and an anneal on PET-MAD-S 1.6, 6 runs (117 to 124 atoms): 3,238 to 3,885 s each on 4 vCPUs (Intel Xeon).", "r²SCAN+rVV10 relaxation in VASP, 6 runs (117 to 124 atoms): 470 to 1,177 s each on 16 vCPUs (AMD EPYC, Intel Xeon).", "r²SCAN response to a field in VASP, 3 runs (117 to 119 atoms): 1,779 to 2,422 s each on 16 vCPUs (AMD EPYC).", "r²SCAN+rVV10 force constants in VASP, 3 runs (117 to 119 atoms): 642 to 830 s each on 16 vCPUs (AMD EPYC, Intel Xeon).", "r²SCAN+rVV10 elastic constants in VASP, 6 runs (117 to 124 atoms): 979 to 1,602 s each on 16 vCPUs (AMD EPYC, Intel Xeon).", "HSE06 levels in VASP, 4 runs (117 to 122 atoms): 118 to 145 s each on 16 vCPUs (AMD EPYC, Intel Xeon).", "r²SCAN optical spectrum in VASP, 4 runs (117 to 122 atoms): 485 to 637 s each on 16 vCPUs (AMD EPYC, Intel Xeon).", "r²SCAN response to a field in VASP, with no result: 83 s on 16 vCPUs (AMD EPYC)."]}